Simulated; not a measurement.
{"formula": "Ni4Ta2O9", "space_group": "P-3c1", "property": "infrared spectrum", "method": {"name": "r²SCAN+U (U = 2.4 eV on Ni), from the harmonic vibrations at Γ and the Born charges, with those charges from Berry phases, and with the electronic permittivity in HSE06", "program": "dft", "known_error": "In our tests of r²SCAN on 200 measured infrared and Raman lines of 41 crystals, half of the frequencies were within 1.6% and nine in ten within 7%, soft ones worst, but no intensity was compared with a measurement; none of those tests was on a magnet."}, "notes": ["In our tests HSE06's electronic permittivity was 5% below the measured one in MnO, and 7 to 25% below PBEsol+U's in four oxides.", "By symmetry, the optical modes are 7A1g + 15Eg, seen in Raman spectra alone; 7A2u + 14Eu, seen in infrared spectra alone; and 7A1u + 8A2g, seen in neither.", "Only a few kinds of bond are examined in naming a mode's motion, so it may also stretch others.", "The lines are at their harmonic, transverse frequencies. Stability away from Γ wasn't calculated. Intensities are areas, averaged over directions and for a mole of the formula as it's written. A relative one has the largest as 100, and is null where symmetry forbids the line. Brackets give the direction of the field that is absorbed. Only the main shares of the kinetic energy are given.", "The values leave out spin–orbit coupling.", "The remaining notes are on the crystal's structure and ground state.", "In our tests on oxides of divalent Mn or Ni, the gap in r²SCAN with a U was mostly too narrow, by up to 1.8 eV.", "r²SCAN+U can choose the wrong magnetic order, or give one to a crystal that really has none."], "caution": "Some of these results are doubtful; see the notes after them.", "values": {"infrared_active_lines": 21, "strongest_line_cm-1": 615, "its_intensity_km_per_mol": 2070, "total_intensity_km_per_mol": 12521, "highest_polar_longitudinal_frequency_cm-1": 786, "lines": [{"frequency_cm-1": 62, "symmetry": "Eu (⊥ c)", "relative_intensity": 0, "raman_active": false, "kinetic_energy": "Ta 63%, Ni 25%"}, {"frequency_cm-1": 77, "symmetry": "Eg", "relative_intensity": null, "raman_active": true, "kinetic_energy": "Ta 56%, Ni 26%, O 18%"}, {"frequency_cm-1": 106, "symmetry": "Eg", "relative_intensity": null, "raman_active": true, "kinetic_energy": "Ta 87%"}, {"frequency_cm-1": 121, "symmetry": "A2g", "relative_intensity": null, "raman_active": false, "kinetic_energy": "Ta 77%"}, {"frequency_cm-1": 156, "symmetry": "A1u", "relative_intensity": null, "raman_active": false, "kinetic_energy": "Ni 83%, O 17%"}, {"frequency_cm-1": 157, "symmetry": "A2u (∥ c)", "relative_intensity": 0, "raman_active": false, "kinetic_energy": "Ni 60%, Ta 37%"}, {"frequency_cm-1": 162, "symmetry": "A2g", "relative_intensity": null, "raman_active": false, "kinetic_energy": "Ni 87%"}, {"frequency_cm-1": 163, "symmetry": "A1g", "relative_intensity": null, "raman_active": true, "kinetic_energy": "Ni 77%, Ta 21%"}, {"frequency_cm-1": 174, "symmetry": "Eu (⊥ c)", "relative_intensity": 0, "raman_active": false, "kinetic_energy": "Ni 76%, O 16%"}, {"frequency_cm-1": 177, "symmetry": "A1u", "relative_intensity": null, "raman_active": false, "kinetic_energy": "Ta 63%, Ni 30%"}, {"frequency_cm-1": 192, "symmetry": "Eu (⊥ c)", "relative_intensity": 0, "raman_active": false, "kinetic_energy": "Ni 65%, Ta 22%"}, {"frequency_cm-1": 203, "symmetry": "A2g", "relative_intensity": null, "raman_active": false, "kinetic_energy": "Ni 93%"}, {"frequency_cm-1": 204, "symmetry": "Eg", "relative_intensity": null, "raman_active": true, "kinetic_energy": "Ni 75%"}, {"frequency_cm-1": 205, "symmetry": "A1g", "relative_intensity": null, "raman_active": true, "kinetic_energy": "Ni 73%, Ta 23%"}, {"frequency_cm-1": 220, "symmetry": "Eg", "relative_intensity": null, "raman_active": true, "kinetic_energy": "Ni 64%, O 28%"}, {"frequency_cm-1": 227, "symmetry": "Eu (⊥ c)", "relative_intensity": 0, "raman_active": false, "kinetic_energy": "Ni 75%, Ta 18%"}, {"frequency_cm-1": 233, "symmetry": "Eg", "relative_intensity": null, "raman_active": true, "kinetic_energy": "Ni 62%, O 32%"}, {"frequency_cm-1": 243, "symmetry": "Eu (⊥ c)", "relative_intensity": 0, "raman_active": false, "kinetic_energy": "Ni 64%, Ta 22%"}, {"frequency_cm-1": 245, "symmetry": "A2u (∥ c)", "relative_intensity": 0, "raman_active": false, "kinetic_energy": "Ni 82%"}, {"frequency_cm-1": 250, "symmetry": "Eg", "relative_intensity": null, "raman_active": true, "kinetic_energy": "Ni 85%"}, {"frequency_cm-1": 252, "symmetry": "A1g", "relative_intensity": null, "raman_active": true, "kinetic_energy": "Ta 50%, Ni 42%"}, {"frequency_cm-1": 274, "symmetry": "Eg", "relative_intensity": null, "raman_active": true, "kinetic_energy": "O 61%, Ni 37%"}, {"frequency_cm-1": 281, "symmetry": "A1u", "relative_intensity": null, "raman_active": false, "kinetic_energy": "Ni 64%, Ta 32%"}, {"frequency_cm-1": 282, "symmetry": "Eu (⊥ c)", "relative_intensity": 29, "raman_active": false, "kinetic_energy": "O 75%, Ni 23%"}, {"frequency_cm-1": 286, "symmetry": "Eg", "relative_intensity": null, "raman_active": true, "kinetic_energy": "O 72%, Ni 25%", "motion": "stretches Ni–O"}, {"frequency_cm-1": 291, "symmetry": "Eu (⊥ c)", "relative_intensity": 33, "raman_active": false, "kinetic_energy": "O 82%, Ni 17%", "motion": "stretches Ni–O"}, {"frequency_cm-1": 301, "symmetry": "A2u (∥ c)", "relative_intensity": 92, "raman_active": false, "kinetic_energy": "O 81%, Ni 16%"}, {"frequency_cm-1": 344, "symmetry": "Eg", "relative_intensity": null, "raman_active": true, "kinetic_energy": "O 91%", "motion": "stretches Ni–O"}, {"frequency_cm-1": 350, "symmetry": "A2g", "relative_intensity": null, "raman_active": false, "kinetic_energy": "O 94%", "motion": "stretches Ni–O"}, {"frequency_cm-1": 358, "symmetry": "Eu (⊥ c)", "relative_intensity": 93, "raman_active": false, "kinetic_energy": "O 90%"}, {"frequency_cm-1": 363, "symmetry": "A1g", "relative_intensity": null, "raman_active": true, "kinetic_energy": "O 95%"}, {"frequency_cm-1": 372, "symmetry": "Eg", "relative_intensity": null, "raman_active": true, "kinetic_energy": "O 91%", "motion": "stretches Ni–O"}, {"frequency_cm-1": 373, "symmetry": "A2u (∥ c)", "relative_intensity": 2, "raman_active": false, "kinetic_energy": "O 95%", "motion": "stretches Ni–O"}, {"frequency_cm-1": 383, "symmetry": "A2g", "relative_intensity": null, "raman_active": false, "kinetic_energy": "O 99%"}, {"frequency_cm-1": 383, "symmetry": "A1u", "relative_intensity": null, "raman_active": false, "kinetic_energy": "O 82%, Ni 18%"}, {"frequency_cm-1": 393, "symmetry": "Eu (⊥ c)", "relative_intensity": 45, "raman_active": false, "kinetic_energy": "O 92%", "motion": "stretches Ni–O"}, {"frequency_cm-1": 393, "symmetry": "Eg", "relative_intensity": null, "raman_active": true, "kinetic_energy": "O 96%", "motion": "stretches Ni–O"}, {"frequency_cm-1": 408, "symmetry": "Eu (⊥ c)", "relative_intensity": 0, "raman_active": false, "kinetic_energy": "O 94%", "motion": "stretches Ni–O"}, {"frequency_cm-1": 441, "symmetry": "A1g", "relative_intensity": null, "raman_active": true, "kinetic_energy": "O 96%", "motion": "stretches Ni–O"}, {"frequency_cm-1": 452, "symmetry": "A2u (∥ c)", "relative_intensity": 25, "raman_active": false, "kinetic_energy": "O 98%", "motion": "stretches Ni–O"}, {"frequency_cm-1": 461, "symmetry": "Eu (⊥ c)", "relative_intensity": 59, "raman_active": false, "kinetic_energy": "O 98%", "motion": "stretches Ta–O"}, {"frequency_cm-1": 462, "symmetry": "Eg", "relative_intensity": null, "raman_active": true, "kinetic_energy": "O 99%", "motion": "stretches Ta–O"}, {"frequency_cm-1": 464, "symmetry": "A2g", "relative_intensity": null, "raman_active": false, "kinetic_energy": "O 97%", "motion": "stretches Ni–O"}, {"frequency_cm-1": 468, "symmetry": "A1u", "relative_intensity": null, "raman_active": false, "kinetic_energy": "O 97%", "motion": "stretches Ni–O"}, {"frequency_cm-1": 566, "symmetry": "A2u (∥ c)", "relative_intensity": 57, "raman_active": false, "kinetic_energy": "O 93%", "motion": "stretches Ni–O and Ta–O"}, {"frequency_cm-1": 566, "symmetry": "Eg", "relative_intensity": null, "raman_active": true, "kinetic_energy": "O 98%", "motion": "stretches Ni–O"}, {"frequency_cm-1": 567, "symmetry": "Eu (⊥ c)", "relative_intensity": 0, "raman_active": false, "kinetic_energy": "O 98%", "motion": "stretches Ni–O"}, {"frequency_cm-1": 613, "symmetry": "Eu (⊥ c)", "relative_intensity": 53, "raman_active": false, "kinetic_energy": "O 94%", "motion": "stretches Ta–O and Ni–O"}, {"frequency_cm-1": 615, "symmetry": "Eu (⊥ c)", "relative_intensity": 100, "raman_active": false, "kinetic_energy": "O 94%", "motion": "stretches Ta–O and Ni–O"}, {"frequency_cm-1": 625, "symmetry": "A1u", "relative_intensity": null, "raman_active": false, "kinetic_energy": "O 97%", "motion": "stretches Ta–O"}, {"frequency_cm-1": 625, "symmetry": "A1g", "relative_intensity": null, "raman_active": true, "kinetic_energy": "O 97%", "motion": "stretches Ta–O"}, {"frequency_cm-1": 639, "symmetry": "Eg", "relative_intensity": null, "raman_active": true, "kinetic_energy": "O 95%", "motion": "stretches Ta–O and Ni–O"}, {"frequency_cm-1": 641, "symmetry": "Eg", "relative_intensity": null, "raman_active": true, "kinetic_energy": "O 95%", "motion": "stretches Ta–O and Ni–O"}, {"frequency_cm-1": 667, "symmetry": "A2g", "relative_intensity": null, "raman_active": false, "kinetic_energy": "O 91%", "motion": "stretches Ta–O and Ni–O"}, {"frequency_cm-1": 750, "symmetry": "A2u (∥ c)", "relative_intensity": 13, "raman_active": false, "kinetic_energy": "O 99%", "motion": "stretches Ta–O and Ni–O"}, {"frequency_cm-1": 787, "symmetry": "A1u", "relative_intensity": null, "raman_active": false, "kinetic_energy": "O 96%", "motion": "stretches Ta–O and Ni–O"}, {"frequency_cm-1": 796, "symmetry": "A2g", "relative_intensity": null, "raman_active": false, "kinetic_energy": "O 98%", "motion": "stretches Ta–O and Ni–O"}, {"frequency_cm-1": 801, "symmetry": "A1g", "relative_intensity": null, "raman_active": true, "kinetic_energy": "O 98%", "motion": "stretches Ta–O and Ni–O"}]}, "structure": {"cell": {"a": 5.105, "c": 14.093}, "sites": [["Ni", "4d", "1/3", "2/3", 0.0121], ["Ni", "4d", "1/3", "2/3", 0.3139], ["Ta", "4c", 0, 0, 0.1433], ["O", "6f", 0.2907, 0, 0.25], ["O", "12g", 0.0228, 0.3458, 0.9161]], "relaxed_in": "r²SCAN+U (U = 2.4 eV on Ni)", "starting_structure": "a calculated one from the Alexandria database"}, "ground_state": {"method": "r²SCAN+U", "program": "dft", "energy_above_hull_meV_per_atom": 17, "magnetic_order": "antiferromagnetic"}, "notes_on_the_results": {"notes": ["The second strongest line, at 358 cm⁻¹, is 93% as strong as the strongest, so a small error could make them change places.", "The Born charges, as means over directions and each element's atoms, are 2.24 for Ni, 5.96 for Ta and −2.32 for O. A line's dipole needn't follow from the mean Born charges, since their principal values run from 1.78 to 2.55 for Ni and from −3.79 to −1.27 for O."]}, "run_times": {"this_property": ["r²SCAN+U finite-difference Γ-point phonons with their ground state (30 atoms, 36 k-points, spin-polarised): 8.8 min on 16 vCPUs (AMD EPYC).", "r²SCAN+U single point with Berry-phase polarisation (30 atoms, 50 k-points, spin-polarised): 35 s on 4 vCPUs (AMD EPYC).", "r²SCAN+U single point with Berry-phase polarisation, 15 runs (30 atoms, 50 k-points, spin-polarised): 28 to 80 s each on 16 vCPUs, summing to 9.5 min.", "HSE06 single point (30 atoms, 9 k-points, spin-polarised): 40 s on 16 vCPUs (AMD EPYC).", "HSE06 DFPT permittivity and Born charges with their ground state (30 atoms, 9 k-points, further k-points of its own for the field's response, spin-polarised): 5.8 min on 16 vCPUs (AMD EPYC).", "Together these used 6.6 vCPU-hours."]}}